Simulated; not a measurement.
{"formula": "Tl3Ce3TiS8", "space_group": "R-3m", "property": "orbital make-up of the electronic states", "method": {"name": "r²SCAN+rVV10, with Löwdin's projections of the states", "program": "our DFT code", "known_error": "In our tests on 61 crystals, our DFT code and VASP agreed within 0.05 eV on a centre and 1 point on a share nine times in ten, but another choice of orbitals often changes a share by 10 to 60% of itself, and typically moves a centre by 0.1 eV, or by 0.3 for an early metal's d and 0.7 for a metal's p."}, "notes": ["Our DFT code projects the states on free atoms' orbitals, made orthogonal by Löwdin's method, and our own script averages over energy, so counts and shares are approximate.", "The values leave out spin–orbit coupling.", "The remaining notes are on the crystal's structure and ground state.", "r²SCAN leaves the 4f electron of trivalent Ce at the Fermi level, which can make an insulator a metal. A partly filled 4f shell has several states in r²SCAN, and a calculation can end in one that is up to 0.1 eV per atom above the lowest.", "r²SCAN+rVV10 can give a metal moments that are too large, or that the real one lacks, and can choose the wrong order."], "caution": "The crystal's structure or ground state is in some doubt; see the notes after the results.", "structure": {"cell": {"a": 8.069, "c": 22.301}, "sites": [["Tl", "9d", 0.5, 0, 0.5], ["Ce", "9e", 0.5, 0, 0], ["Ti", "3a", 0, 0, 0], ["S", "6c", 0, 0, 0.2632], ["S", "18h", 0.1477, 0.8523, 0.0634]], "relaxed_in": "r²SCAN+rVV10", "starting_structure": "a calculated one from the Alexandria database"}, "values": {"filled_shells": null, "shares_at_the_fermi_level_percent": null}, "ground_state": {"method": "r²SCAN+rVV10", "program": "our DFT code", "energy_above_hull_meV_per_atom": 69, "magnetic_order": "ferrimagnetic", "kind_of_order_is_decided_in_this_method": false}, "notes_on_the_results": {"notes": ["A run for this analysis departs from the ground state's: a moment differs by 0.21 μB. So one of the two isn't converged, or they are in different states. For that reason its figures, which follow, don't count as the crystal's values. Filled states per atom, of the shells that this analysis covers, with their centre, and in brackets their mean energies around the 10% and the 90% mark: Tl 6s, 1.9 electrons at −5.22 eV (−6.69 to −1.88); Tl 6p, 0.9 electrons at −5.40 eV (−13.02 to −2.61); Ce 5d, 1.8 electrons at −4.64 eV (−12.99 to −2.34); Ce 4f, 1.2 electrons at −0.43 eV (−2.62 to −0.02); Ti 3d, 2.5 electrons at −3.61 eV (−7.38 to −2.06); S 3p, 4.6 electrons at −3.27 eV (−4.81 to −2.04). Energies are from the Fermi level, and states are counted down to −12 eV, or −17 for Tl 6s, Tl 6p, Ce 5d, Ti 3d and S 3p. A shell may have gaps between its marks, and a little weight in a distant band can pull either one far out. The d shell of Ce is wide enough to take in part of its neighbours' states, so its count can be too high.", "A run for this analysis departs from the ground state's: a moment differs by 0.21 μB. So one of the two isn't converged, or they are in different states. For that reason its figures, which follow, don't count as the crystal's values. States at the Fermi level, per eV and per atom of each element: Tl 6s 0.003, Tl 6p 0.012, Ce 5d 0.034, Ce 4f 1.932, Ti 3d 0.334 and S 3p 0.010. So the states there are 1% Tl 6p, 2% Ce 5d, 91% Ce 4f, 5% Ti 3d and 1% S 3p. All the states, of both spins, per eV and atom: 0.426 at the Fermi level. Below it they average 0.640 over 0.3 eV and 0.162 over 1.5 eV, and above it 0.264 and 0.981. Averaged over about 0.1 eV, the curve that gives those means has 0.673 at its own Fermi level, so the figures at the Fermi level depend much on how the states are smeared and sampled. Within 1.5 eV of the Fermi level, and averaged over about 0.1 eV, that density is highest (2.40) at the upper end of that range. Unaveraged, it is under 0.002, as in a gap or a very light band, from about −0.99 to −0.19 eV.", "The remaining notes are on the crystal's structure and ground state.", "The magnetic order is undecided, since the states that were compared may fill their orbitals differently."]}, "run_times": {"this_property": ["Our DFT code, r²SCAN+rVV10 single point with density of states, 2 runs (15 atoms, 1,089-point k-mesh for the density of states, spin-polarised): 10 min (180 k-points) and 16 min (567 k-points) on 16 vCPUs (Intel Xeon)."]}}